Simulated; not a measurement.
{"material": "amorphous Zr₀.₈Sr₀.₂O₁.₁N₀.₄₇ on GaN", "family": "amorphous insulators on GaN and silicon carbide", "design": {"channel": "GaN", "host": "Zr", "guest": "Sr", "share": 0.2, "nitrogen": 0.3}, "what": "one cell of amorphous Zr₀.₈Sr₀.₂O₁.₁N₀.₄₇", "formula": "Sr8Zr32N18O45", "method": "Quenched from the melt with the learned potential PET-MAD, which also gave the vibrations, and relaxed with its cell in r²SCAN (our DFT code). The gap with vibrations is from one snapshot, so its difference from the gap at rest is noisy. A gap is at Γ. It passes over one filled level for every 20 anions, and up to as many empty ones that are spread over fewer than ten atoms. The optical permittivity is from r²SCAN in VASP.", "check_against_measurements": {"summary": "Barriers for holes were compared with 18 photoemission values from three groups, mostly of simple oxides on GaN. A change of insulator within one group's values was 0.63 eV off, against 1.03 eV for predicting no change, but among the metal oxides alone it was hardly better than predicting no change. Barriers for electrons failed the same check (1.6 eV off, no better than no change), and oxynitrides, the interface's own dipole and the other properties are unchecked.", "properties": {"barrier for holes": {"bar": "missed, with an error in a change of 0.63 eV, where 0.5 was allowed and predicting no change gives 1.03", "least_change_taken_as_resolved": "0.65 eV"}}, "failed": {"barrier for electrons": "an error in a change of 1.63 eV, against a bar of 0.50 and 1.60 for predicting no change"}}, "known_limit": "Against 12 measured cases on GaN and SiC, ten of this method's conduction edges were within about 0.8 eV, as often high as low. MgO's was about 3 eV too low, and that of an oxide of Al and Ti 1.5 eV too high. So a change in the barrier for electrons between insulators was no better than predicting none.", "caveats": ["By our own rule, a cell is partly crystallised if its cations' strongest Bragg peak is over half a perfect crystal's. Glassy ones have 0.15 to 0.4 of it, and some lie between.", "The hybrid's gaps of these glasses can miss those of real films by about 2 eV either way. Silica's is 9.9 eV against a measured 8.9 (Afanas'ev and Stesmans, 2000), and MgO's barriers on GaN are 2.3 eV for holes and 0.1 for electrons, against a measured 1.2 and 2.8 (Supardan and colleagues, 2019)."], "quench_ps": 13.8, "partly_crystallised": false, "density_g_cm3": 4.958, "optical_permittivity_zz": 4.745, "gap_ev": {"r2scan": 3.118, "hse06": 3.913, "dielectric_dependent_pbe0": 4.352, "dielectric_dependent_pbe0_with_vibrations": 4.226}, "cations": {"Sr": {"anions_around": 6.125, "median_bond_angstrom": 2.566}, "Zr": {"anions_around": 5.656, "median_bond_angstrom": 2.121}}, "largest_force_left_ev_angstrom": 0.059, "structure_from_learned_potential": {"lattice_angstrom": [[11.562, 0.0, 0.0], [0.0, 11.562, 0.0], [0.0, 0.0, 11.562]], "sites_fractional": [["Sr", 0.3114, 0.9866, 0.8112], ["Zr", 0.2445, 0.2491, 0.0257], ["N", 0.5281, 0.5333, 0.4187], ["Zr", 0.592, 0.9724, 0.8739], ["O", 0.3178, 0.8736, 0.6207], ["O", 0.764, 0.7464, 0.1575], ["O", 0.0711, 0.4152, 0.3081], ["Zr", 0.394, 0.166, 0.4718], ["O", 0.96, 0.575, 0.4487], ["N", 0.541, 0.5801, 0.9552], ["Sr", 0.6796, 0.4813, 0.8195], ["O", 0.8857, 0.1178, 0.0934], ["Zr", 0.0726, 0.3055, 0.461], ["O", 0.1164, 0.0133, 0.713], ["Zr", 0.5412, 0.3973, 0.5376], ["Zr", 0.9696, 0.2304, 0.1868], ["Zr", 0.4868, 0.8804, 0.569], ["Zr", 0.5333, 0.42, 0.2664], ["O", 0.6568, 0.796, 0.9077], ["N", 0.7607, 0.218, 0.7034], ["Zr", 0.137, 0.8772, 0.608], ["O", 0.6603, 0.9648, 0.2606], ["Zr", 0.1594, 0.711, 0.8919], ["O", 0.4432, 0.4312, 0.6811], ["N", 0.293, 0.1902, 0.6687], ["Zr", 0.7674, 0.3916, 0.0976], ["O", 0.521, 0.685, 0.6781], ["O", 0.2018, 0.1301, 0.9076], ["N", 0.1533, 0.6463, 0.2446], ["N", 0.6023, 0.9349, 0.6942], ["O", 0.2182, 0.2155, 0.432], ["Sr", 0.8353, 0.8412, 0.7762], ["O", 0.9211, 0.5656, 0.2013], ["Zr", 0.9276, 0.0134, 0.4524], ["O", 0.3489, 0.0748, 0.3251], ["Zr", 0.498, 0.7194, 0.8523], ["Zr", 0.6905, 0.8101, 0.3125], ["Zr", 0.8475, 0.3496, 0.6301], ["O", 0.6066, 0.2961, 0.1511], ["O", 0.5482, 0.7539, 0.2152], ["N", 0.1398, 0.1819, 0.1502], ["Zr", 0.0121, 0.4117, 0.901], ["Zr", 0.1345, 0.5692, 0.4128], ["N", 0.9542, 0.3686, 0.0608], ["O", 0.2994, 0.63, 0.446], ["O", 0.8877, 0.4338, 0.7805], ["Zr", 0.1801, 0.8132, 0.3191], ["O", 0.1665, 0.3474, 0.8531], ["O", 0.7728, 0.0186, 0.8741], ["O", 0.9302, 0.8166, 0.9766], ["O", 0.1448, 0.9375, 0.2079], ["O", 0.9776, 0.2168, 0.8575], ["Zr", 0.1755, 0.0915, 0.3044], ["O", 0.3476, 0.8227, 0.316], ["Zr", 0.5342, 0.2076, 0.0062], ["Zr", 0.8421, 0.4918, 0.3425], ["O", 0.448, 0.8756, 0.914], ["O", 0.7745, 0.0795, 0.4976], ["O", 0.1269, 0.737, 0.7224], ["Zr", 0.9032, 0.7342, 0.4975], ["O", 0.0972, 0.7427, 0.4735], ["N", 0.5158, 0.0346, 0.4984], ["Zr", 0.8971, 0.6663, 0.0522], ["N", 0.6989, 0.4584, 0.591], ["O", 0.7622, 0.6548, 0.3994], ["O", 0.5246, 0.2322, 0.6146], ["N", 0.4412, 0.5469, 0.178], ["O", 0.4132, 0.3445, 0.9338], ["Sr", 0.7787, 0.9442, 0.078], ["Zr", 0.8115, 0.1866, 0.8661], ["Zr", 0.6406, 0.095, 0.6215], ["Zr", 0.6207, 0.6314, 0.1072], ["O", 0.5648, 0.7726, 0.4463], ["N", 0.686, 0.5052, 0.2171], ["O", 0.0173, 0.2569, 0.622], ["O", 0.1251, 0.9599, 0.4395], ["N", 0.5009, 0.2884, 0.3927], ["N", 0.5171, 0.1373, 0.8367], ["O", 0.7736, 0.5551, 0.0005], ["O", 0.8918, 0.3615, 0.4604], ["N", 0.9977, 0.1507, 0.3571], ["Zr", 0.0937, 0.5065, 0.1516], ["Sr", 0.0683, 0.0009, 0.0169], ["Sr", 0.3001, 0.5797, 0.6532], ["Zr", 0.4296, 0.6601, 0.3305], ["N", 0.3219, 0.6347, 0.8836], ["O", 0.7036, 0.305, 0.9496], ["O", 0.8229, 0.3256, 0.2527], ["O", 0.8627, 0.8694, 0.3736], ["N", 0.0476, 0.5848, 0.9809], ["O", 0.2336, 0.4248, 0.0779], ["Zr", 0.6538, 0.6368, 0.5521], ["Sr", 0.6745, 0.162, 0.3195], ["N", 0.7956, 0.7002, 0.6264], ["O", 0.9519, 0.8945, 0.588], ["Sr", 0.4427, 0.9588, 0.176], ["Zr", 0.1316, 0.1912, 0.747], ["Zr", 0.4172, 0.269, 0.7549], ["Zr", 0.3807, 0.512, 0.9997], ["O", 0.5976, 0.0493, 0.0426], ["O", 0.3862, 0.1646, 0.0833], ["O", 0.1608, 0.4441, 0.5311], ["O", 0.1954, 0.8613, 0.9432]]}, "structure_after_r2scan": {"lattice_angstrom": [[11.513, -0.225, 0.117], [-0.225, 11.732, -0.045], [0.117, -0.045, 11.392]], "sites_fractional": [["Sr", 0.3125, 0.9881, 0.8126], ["Zr", 0.2445, 0.2511, 0.0247], ["N", 0.5097, 0.5272, 0.4257], ["Zr", 0.5904, 0.9741, 0.8737], ["O", 0.3097, 0.8857, 0.6179], ["O", 0.763, 0.7435, 0.1583], ["O", 0.0897, 0.4209, 0.3132], ["Zr", 0.3939, 0.1639, 0.4722], ["O", 0.952, 0.5757, 0.4567], ["N", 0.5418, 0.5859, 0.9493], ["Sr", 0.6834, 0.4812, 0.8178], ["O", 0.8835, 0.112, 0.0964], ["Zr", 0.0835, 0.3063, 0.458], ["O", 0.1124, 0.016, 0.7178], ["Zr", 0.5547, 0.3912, 0.5318], ["Zr", 0.9673, 0.2269, 0.1868], ["Zr", 0.477, 0.883, 0.5589], ["Zr", 0.5236, 0.4161, 0.2645], ["O", 0.6567, 0.8078, 0.9051], ["N", 0.7555, 0.2304, 0.7009], ["Zr", 0.1311, 0.8808, 0.6099], ["O", 0.661, 0.96, 0.2551], ["Zr", 0.1594, 0.7121, 0.8906], ["O", 0.4773, 0.4285, 0.6934], ["N", 0.2959, 0.1948, 0.6629], ["Zr", 0.7704, 0.3944, 0.1051], ["O", 0.5132, 0.684, 0.6755], ["O", 0.2007, 0.1316, 0.9058], ["N", 0.1551, 0.6503, 0.2498], ["N", 0.5828, 0.9365, 0.6917], ["O", 0.228, 0.2225, 0.4209], ["Sr", 0.8441, 0.8387, 0.7819], ["O", 0.9167, 0.5562, 0.2073], ["Zr", 0.9265, 0.0137, 0.4548], ["O", 0.3482, 0.0688, 0.3264], ["Zr", 0.497, 0.7236, 0.8509], ["Zr", 0.6894, 0.8101, 0.3114], ["Zr", 0.86, 0.3515, 0.627], ["O", 0.6045, 0.2961, 0.1525], ["O", 0.5451, 0.7488, 0.2139], ["N", 0.1364, 0.1808, 0.1487], ["Zr", 0.0183, 0.4119, 0.9011], ["Zr", 0.1296, 0.5738, 0.4223], ["N", 0.957, 0.367, 0.0635], ["O", 0.2946, 0.6349, 0.4562], ["O", 0.8973, 0.4405, 0.7771], ["Zr", 0.1811, 0.8164, 0.3209], ["O", 0.1721, 0.3472, 0.8522], ["O", 0.7727, 0.0222, 0.8623], ["O", 0.9334, 0.8132, 0.9835], ["O", 0.1556, 0.9365, 0.2046], ["O", 0.9743, 0.2242, 0.853], ["Zr", 0.1762, 0.0917, 0.3018], ["O", 0.3501, 0.8202, 0.3249], ["Zr", 0.5336, 0.2086, 0.0089], ["Zr", 0.8266, 0.4845, 0.3644], ["O", 0.4463, 0.8771, 0.9204], ["O", 0.7739, 0.0767, 0.5007], ["O", 0.1103, 0.7479, 0.7272], ["Zr", 0.8977, 0.7358, 0.4983], ["O", 0.0913, 0.7473, 0.4749], ["N", 0.5187, 0.0351, 0.4909], ["Zr", 0.9002, 0.6627, 0.0614], ["N", 0.7205, 0.4598, 0.5479], ["O", 0.7581, 0.6614, 0.3997], ["O", 0.5259, 0.2287, 0.6094], ["N", 0.4394, 0.5433, 0.1742], ["O", 0.4167, 0.3436, 0.9355], ["Sr", 0.775, 0.9382, 0.0705], ["Zr", 0.8073, 0.1909, 0.8628], ["Zr", 0.6366, 0.0936, 0.6213], ["Zr", 0.6184, 0.6262, 0.1089], ["O", 0.5606, 0.7681, 0.4451], ["N", 0.6793, 0.5023, 0.2241], ["O", 0.0204, 0.2518, 0.6187], ["O", 0.1222, 0.9636, 0.4393], ["N", 0.5056, 0.2849, 0.3904], ["N", 0.5203, 0.1387, 0.8341], ["O", 0.7729, 0.5547, 0.0039], ["O", 0.9081, 0.3579, 0.4562], ["N", 0.0006, 0.1489, 0.3566], ["Zr", 0.0947, 0.5086, 0.1566], ["Sr", 0.0705, 0.9952, 0.0195], ["Sr", 0.3203, 0.5572, 0.65], ["Zr", 0.4226, 0.6565, 0.3309], ["N", 0.3211, 0.6343, 0.8785], ["O", 0.7078, 0.309, 0.9515], ["O", 0.8193, 0.3236, 0.2582], ["O", 0.8607, 0.8704, 0.3733], ["N", 0.0498, 0.5848, 0.9837], ["O", 0.2308, 0.4251, 0.077], ["Zr", 0.6456, 0.6392, 0.5482], ["Sr", 0.6728, 0.1555, 0.3157], ["N", 0.7861, 0.6987, 0.6313], ["O", 0.9457, 0.8947, 0.5903], ["Sr", 0.4405, 0.9522, 0.1741], ["Zr", 0.1319, 0.1902, 0.7459], ["Zr", 0.4255, 0.2667, 0.7549], ["Zr", 0.3794, 0.5118, 0.994], ["O", 0.598, 0.0554, 0.0421], ["O", 0.3813, 0.1642, 0.0823], ["O", 0.1569, 0.4488, 0.5394], ["O", 0.1988, 0.8603, 0.9457]]}, "run_times": ["r²SCAN and HSE06 on the channel's crystal in our DFT code (4 atoms): 11 s on 16 vCPUs (Intel Xeon).", "melt, quench and vibrations of the glass with PET-MAD, 6 runs (103 atoms): 881 to 2,133 s each on 4 vCPUs (AMD EPYC, Intel Xeon).", "r²SCAN relaxation of the glass in our DFT code, 6 runs (103 atoms): 178 to 1,825 s each on 16 vCPUs (AMD EPYC).", "levels of the glass in our DFT code, once with HSE06 and twice with dielectric-dependent PBE0, 6 runs (103 atoms): 225 to 472 s each on 16 vCPUs (AMD EPYC, Intel Xeon).", "melt and quench of the insulator on the channel with PET-MAD, 10 runs (284 atoms): 1,249 to 4,501 s each on 16 vCPUs (AMD EPYC).", "r²SCAN relaxation of the stack in our DFT code, 10 runs (374 atoms): 366 to 1,311 s each on 16 vCPUs (AMD EPYC, Intel Xeon)."]}